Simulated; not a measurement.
{"formula": "Ba2NiPdIn4", "space_group": "Amm2", "property": "orbital make-up of the electronic states", "method": {"name": "r²SCAN, with Löwdin's projections of the states", "program": "our DFT code", "known_error": "In our tests on 61 crystals, our DFT code and VASP agreed within 0.05 eV on a centre and 1 point on a share nine times in ten, but another choice of orbitals often changes a share by 10 to 60% of itself, and typically moves a centre by 0.1 eV, or by 0.3 for an early metal's d and 0.7 for a metal's p."}, "notes": ["Our DFT code projects the states on free atoms' orbitals, made orthogonal by Löwdin's method, and our own script averages over energy, so counts and shares are approximate.", "A shell's centre is the mean energy of the middle 80% of its filled states, over all its element's atoms, and its marks are the means around their 10% and 90% points. Its count includes its share of the bonds, so a formally empty shell has one too.", "Energies are from the Fermi level, and states are counted down to −12 eV, or −17 for Ba 5p, In 5s and In 5p. A shell may have gaps between its marks, so its centre is a mean and needn't be a level. Weight in a distant band can pull a mark far out, and the centre too.", "Densities of states are of both spins, and are converged to about 5%, except beside narrow peaks and in dips. Those at the Fermi level are averaged over about 0.1 eV, so beside a steep edge they take in its tail.", "The rest of the states lies in shells that aren't named, such as most elements' outer s, or in no orbital, as between the atoms. Most metals' empty p shells aren't projected on, so their neighbours' counts and shares take in part of that weight.", "The empty d shell of Ba is projected on for the shares, and not for the counts.", "The d shell of Ba is wide enough to take in part of the neighbours' states, so its weight at the Fermi level can be too high.", "These states are calculated without spin–orbit coupling, which would split Ba 5p and In 5p."], "values": {"filled_shells": {"Ba 5p": {"electrons_per_atom": 5.9, "centre_eV": -13.95, "lower_mark_eV": -14.3, "upper_mark_eV": -13.5}, "Ni 3d": {"electrons_per_atom": 9.0, "centre_eV": -1.43, "lower_mark_eV": -2.2, "upper_mark_eV": -0.8}, "Pd 4d": {"electrons_per_atom": 9.4, "centre_eV": -3.09, "lower_mark_eV": -4.1, "upper_mark_eV": -2.0}, "In 5s": {"electrons_per_atom": 1.3, "centre_eV": -5.5, "lower_mark_eV": -7.8, "upper_mark_eV": -1.7}, "In 5p": {"electrons_per_atom": 2.4, "centre_eV": -2.43, "lower_mark_eV": -7.1, "upper_mark_eV": -0.4}}, "states_at_the_fermi_level_per_eV_per_atom": 0.48, "mean_states_per_eV_per_atom_in_ranges_from_the_fermi_level": {"−1.5 to 0 eV": 0.86, "−0.3 to 0 eV": 0.49, "0 to 0.3 eV": 0.49, "0 to 1.5 eV": 0.46}, "shares_at_the_fermi_level_percent": {"In 5p": 49, "Ba 5d": 22, "Ni 3d": 14, "In 5s": 5, "Pd 4d": 5, "the rest": 6}, "states_at_the_fermi_level_per_eV_per_atom_of_its_element": {"Ba 5d": 0.42, "Ni 3d": 0.52, "Pd 4d": 0.17, "In 5s": 0.048, "In 5p": 0.47}}, "structure": {"cell": {"a": 7.92, "b": 4.498, "c": 11.995}, "sites": [["Ba", "2a", 0, 0, 0], ["Ba", "2b", 0.5, 0, 0.0876], ["Ni", "2a", 0, 0, 0.2671], ["Pd", "2b", 0.5, 0, 0.8184], ["In", "4c", 0.1847, 0, 0.7146], ["In", "4c", 0.2987, 0, 0.369]], "relaxed_in": "r²SCAN", "starting_structure": "a calculated one from the Open Quantum Materials Database"}, "ground_state": {"method": "r²SCAN", "program": "our DFT code", "energy_above_hull_meV_per_atom": 45, "magnetic_order": "none"}, "notes_on_the_results": {"notes": ["Within 1.5 eV of the Fermi level the density of states, per eV and atom and averaged over about 0.1 eV, is highest (1.50) at −1.35 eV. It stays above half of that from −2.08 to −0.93 eV, which reaches beyond those 1.5 eV. Within 1.5 eV of the Fermi level it is lowest (0.37) at +0.95 eV."]}, "run_times": {"this_property": ["Our DFT code, r²SCAN single point with density of states, 2 runs (8 atoms, 405 k-points, 2,304-point k-mesh for the density of states): 64 to 67 s each on 16 vCPUs (AMD EPYC).", "Of these, the runs added for the analysis of the shells (methods run: r²SCAN) used 17 vCPU-minutes.", "Of these, the runs added for the analysis of the Fermi level (methods run: r²SCAN) used 18 vCPU-minutes.", "A calculation may also rest on runs that weren't added for it."]}}